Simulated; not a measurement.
{"fragment": "cyclo[CH(SiH3)CHCHCHCH]", "formula": "SiC5H8", "face": "Mo₃Si(110)", "about": "Part of a network of reactions for the thermal atomic layer deposition of Mo3Si on itself. The slab was cut from the crystal at rev-vdW-DF2's lattice (a = 4.891 Å), and is 6.7 Å thick, with its lowest 44% of atoms held and Si outermost. In rev-vdW-DF2 it had the lowest surface energy of 15 endings of 5 low-index faces that aren't polar, each in its smallest cell, at chemical potentials midway between those of the film's equilibria with its two neighbouring solids. In rev-vdW-DF2's tests of this slab with Cl, CO and an adatom, a finer k-mesh than the energies' moved an energy of adsorption by up to 0.008 eV (0.5%), a wider cell (where the site was the same) by 0.005 eV (0.3%), and more held layers by 0.05 eV (3.1%), where the percentages are of those energies' mean size.", "method": "Plane-wave PAW DFT. rev-vdW-DF2 made the structures and vibrations, from starts that learned potentials proposed, and r²SCAN+rVV10, optB88-vdW and RPBE are single points on those structures. optB88-vdW is close kin to rev-vdW-DF2, so their agreement shows little, and RPBE has no dispersion, so it binds large fragments too weakly. A star marks what is adsorbed. Each fragment is alone in its cell on a clean face, where a film that grows is crowded and rough. Energies are electronic, with no zero-point energy unless they say so. The slab is Mo48Si24, with its lowest 32 atoms held, in a cell of 1.35 nm² by 25 Å, with a dipole correction. Its k-mesh is 2×2 shifted for structures and 3×3 shifted for energies, which are extrapolated from a Gaussian smearing of 0.2 eV. Each energy had a search for lower electronic states. rev-vdW-DF2's also tested for a magnet, and the other methods have spin only where it found one. Free molecules and solids were relaxed in rev-vdW-DF2 too, in cells and meshes of their own, and each method has one cutoff for them and the slab. Atoms count as bonded within 1.22 times the sum of their covalent radii plus 0.1 Å, and hollows of different stacking aren't told apart. Wavenumbers are with the slab held still, so by the reduced mass the stretch of a bond to one of its atoms is too low, by up to about half where that atom is much the lighter.", "search": "The learned potential PET-MAD relaxed 112 starts, which were made by bringing the free molecule down onto the face, and as that could put its centre on the slab, 72 more that were docked. It then tried 96 changes to the lowest. Another learned potential relaxed 144 more starts. DFT relaxed 5 of the proposed structures.", "known_errors": ["Against 9 binding energies of H, O and small molecules on Ru, Rh and Ir, derived from measurements, the mean absolute error was 0.33 eV (29% of the mean size) in rev-vdW-DF2, 0.49 (43%) in r²SCAN+rVV10, 0.33 (29%) in optB88-vdW and 0.29 (25%) in RPBE. In rev-vdW-DF2, all of them were too strong. RPBE's error is mostly that of NH₃ and two alkanes, which it binds too weakly or not at all. In rev-vdW-DF2, 7 differences between them of over 0.2 eV (0.61 on average) were 25% off, and 100% had the right sign. So rev-vdW-DF2 missed our pass mark (0.2 eV and 25%, with differences under 50% off and 85% right in sign). Trends between faces are barely tested. No measured case had a halogen, a precursor or a large ligand, or was on Mo or a compound.", "A random 75 early fragments were searched again, about three times as hard and from another seed. In rev-vdW-DF2 that found a state over 0.1 eV lower (3% of a mean formation energy) in 6 of them, by at most 0.8 eV. The larger ones among them had had about 50 to 65 starts on PET-MAD, where later ones have 112."], "adsorption_energy_eV": {"reaction": "cyclo[CH(SiH3)CHCHCHCH](g) → cyclo[CH(SiH3)CHCHCHCH]*", "rev-vdW-DF2": -2.02, "r²SCAN+rVV10": -2.16, "optB88-vdW": -1.85, "RPBE": -0.65, "range": "1.51 eV, 90% of their mean size (0.31 eV without RPBE)", "signs": "agree"}, "formation_energy_eV": {"reaction": "SiH4(g) + 5 CH4(g) → cyclo[CH(SiH3)CHCHCHCH]* + 8 H2(g)", "rev-vdW-DF2": 3.97, "r²SCAN+rVV10": 4.6, "optB88-vdW": 4.11, "RPBE": 6.03, "range": "2.06 eV, 44% of their mean size (0.63 eV without RPBE)", "signs": "agree"}, "desorption": {"about": "Whole, by detailed balance with an ideal gas, assuming that every collision sticks with no barrier, on 15 sites a nm². It may react sooner. The adsorbate's atoms vibrate harmonically on a rigid slab, with imaginary modes and those under 50 cm⁻¹ raised to that, which understates the entropy of what is loosely bound.", "°C": [200, 300, 400], "rev-vdW-DF2_zero_point_change_on_adsorbing_eV": -0.02, "free_energy_of_adsorption_at_10_Pa_eV": {"rev-vdW-DF2": [-0.57, -0.25, 0.05], "r²SCAN+rVV10": [-0.7, -0.39, -0.08], "optB88-vdW": [-0.39, -0.08, 0.22]}, "log10_rate_constant_per_s": {"rev-vdW-DF2": [-2.1, 1.6, 4.2], "r²SCAN+rVV10": [-3.5, 0.4, 3.2], "optB88-vdW": [-0.3, 3.1, 5.5], "range": [3.2, 2.7, 2.3]}, "unbound_at_this_structure_or_too_weakly_bound_for_a_rate_in": ["RPBE"]}, "in_rev-vdW-DF2": {"bonded": "Si to 2 Mo and 2 Si; H to 1 Mo (×2); C to 1 Mo; C to 1 Mo and 1 Si", "bonds_to_the_slab_Å": {"Si1–Mo(s)": [2.62, 2.62], "Si1–Si(s)": [2.7, 2.79], "H2–Mo(s)": [1.79], "H3–Mo(s)": [1.82], "C11–Mo(s)": [2.25], "C13–Si(s)": [2.04], "C13–Mo(s)": [2.65]}, "own_bonds_Å": {"Si1–H2": 1.73, "Si1–H3": 1.74, "Si1–H4": 1.5, "Si1–C5": 1.94, "C5–C7": 1.5, "C7–C9": 1.35, "C9–C11": 1.47, "C5–C13": 1.54, "C11–C13": 1.5}, "bader_charge_e": -0.94, "bader_charges_e": {"Si1": 1.89, "C5": -0.58, "C7": -0.05, "C9": -0.03, "C11": -0.2, "C13": -0.51}, "work_function_eV": {"clean": 4.7, "with_it": 4.32}, "d_band_centre_of_the_bonded_atoms_when_clean_eV": -0.28, "largest_move_of_a_slab_atom_Å": 0.25, "wavenumbers_cm-1": "101 106 148 182 230 259 271 332 428 488 554 589 642 690 723 731 760 793 828 890 903 948 982 1001 1011 1020 1035 1089 1096 1153 1199 1253 1323 1501 1541 1622 2086 2909 2940 3015 3087 3109", "poses_and_their_eV_above_it_on_the_structures_mesh": [["Si to 2 Mo and 2 Si; H to 1 Mo (×2); C to 1 Mo; C to 1 Mo and 1 Si", 0.0], ["Si to 2 Mo and 2 Si; H to 1 Mo (×2); C to 1 Mo and 1 Si; C to 1 Mo", 0.0], ["Si to 2 Mo and 2 Si; H to 1 Mo (×2)", 0.27]], "structure_Å": "Si1 0.00 0.00 1.65; H2 0.44 -1.63 1.27; H3 -0.48 1.65 1.43; H4 -1.06 -0.28 2.68; C5 1.66 0.10 2.64; H6 1.55 0.93 3.36; C7 1.96 -1.22 3.27; H8 1.27 -1.72 3.95; C9 3.12 -1.74 2.81; H10 3.54 -2.70 3.10; C11 3.78 -0.83 1.86; H12 4.84 -0.61 2.04; C13 2.87 0.35 1.72; H14 3.40 1.32 1.87; Mo(s) 0.37 -1.43 -0.51; Mo(s) -0.38 1.61 -0.39; Si(s) -2.03 -0.52 -0.06; Si(s) 2.02 0.91 -0.05; Mo(s) 3.61 -1.09 -0.37"}, "run_times": ["a search for a fragment's poses with the learned potential PET-MAD (86 atoms): 1,007 s on 16 vCPUs (AMD EPYC).", "relaxations with a learned potential, and not DFT (86 atoms): 25 s on one shared H100.", "rev-vdW-DF2 relaxation of a slab, 6 runs (72 to 86 atoms): 31 to 419 s each on 16 vCPUs (AMD EPYC, Intel Xeon).", "rev-vdW-DF2 single point on a slab, with a search for lower electronic states, 3 runs (72 to 86 atoms): 15 to 512 s each on 16 vCPUs (AMD EPYC).", "r²SCAN+rVV10 single point on a slab, with a search for lower electronic states, 2 runs (72 to 86 atoms): 108 to 382 s each on 16 vCPUs (AMD EPYC, Intel Xeon).", "optB88-vdW single point on a slab, with a search for lower electronic states, 2 runs (72 to 86 atoms): 43 to 82 s each on 16 vCPUs (AMD EPYC, Intel Xeon).", "RPBE single point on a slab, with a search for lower electronic states, 2 runs (72 to 86 atoms): 35 to 132 s each on 16 vCPUs (AMD EPYC, Intel Xeon).", "rev-vdW-DF2 force constants of an adsorbate by finite differences in the DFT code, 3 runs (86 atoms): 481 to 689 s each on 16 vCPUs (AMD EPYC, Intel Xeon)."]}